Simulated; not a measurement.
{"formula": "Cd2PdNpO6", "space_group": "C2/m", "property": "magnetic ground state among collinear orders", "method": {"name": "r²SCAN", "program": "dft", "known_error": "On compounds of Ce, Yb and the actinides in our tests, it told rightly whether a magnet has a net moment or is an antiferromagnet in 29 of 41, and gave moments to 30 of 43 that have no magnetic order."}, "notes": ["The moments are spins alone, and a site's is that within a sphere whose radius is about 0.4 of its atom's shortest bond.", "A label such as O1 counts that element's sites, in the structure's order.", "The values with spin–orbit coupling rest on a further run, with no atom moved and the spins started along c. All the others leave it out. A small change in an actinide's spin doesn't show that the coupling matters little.", "A partly filled 5f shell has several states in r²SCAN, and a calculation can end in one that is up to 0.1 eV per atom above the lowest, with another gap and another ranking of the magnetic orders.", "The moments on neptunium are the spins alone, without the orbital moment, which opposes the spin and is usually as large or larger. The real moments on neptunium, and their order, may be quite different, or they may vanish.", "r²SCAN puts the filled 5f levels of neptunium too high and the empty ones too low, so the real gap may be much wider than r²SCAN's, as it was by 1.5 to 2 eV in our tests of three dioxides."], "caution": "Some of these results are doubtful; see the notes after them.", "values": {"magnetic_order": "ferromagnetic", "kind_of_order_is_decided_in_this_method": false, "net_moment_μB_per_formula_unit": 1.0, "magnetisation_T": 0.084, "site_moments_μB": {"Np": 0.95, "O1": -0.04, "O2": -0.04}, "with_spin_orbit": {"sizes_of_spin_moments_μB": {"Np": 0.87}, "net_spin_moment_μB_per_formula_unit": 0.94}, "without_it_on_the_same_k_points": {"sizes_of_spin_moments_μB": {"Np": 0.95}, "net_spin_moment_μB_per_formula_unit": 1.0}, "list_of_orders": [{"order": "spins opposed in all of the Np–Np pairs at 5.04 Å, all at 5.63 Å and half at 6.12 Å", "energy_meV_per_magnetic_atom": -0.2}, {"order": "parallel spins", "energy_meV_per_magnetic_atom": 0}, {"order": "spins opposed in none of the Np–Np pairs at 5.04 Å, none at 5.63 Å and all at 6.12 Å", "energy_meV_per_magnetic_atom": 0.0}, {"order": "spins opposed in all of the Np–Np pairs at 5.04 Å, none at 5.63 Å and all at 6.12 Å", "energy_meV_per_magnetic_atom": 0.5}]}, "structure": {"cell": {"a": 10.873, "b": 5.629, "c": 5.041, "beta": 116.11}, "sites": [["Cd", "4i", 0.2398, 0, 0.6852], ["Pd", "2a", 0, 0, 0], ["Np", "2d", 0, 0.5, 0.5], ["O", "4i", 0.3269, 0, 0.1607], ["O", "8j", 0.0918, 0.2384, 0.3241]], "relaxed_in": "r²SCAN", "starting_structure": "a calculated one from the Alexandria database"}, "ground_state": {"method": "r²SCAN", "program": "dft", "energy_above_hull_meV_per_atom": 29}, "notes_on_the_results": {"notes": ["By their coarse meshes of k-points, the list's energies can be several meV off.", "The magnetic order is undecided, since the lowest states are too close to rank with confidence. One of them has opposed spins and no net moment, and the values are for another.", "No state is clearly lower than this one, of those found from seven collinear starts. The list's distances and energies, per Np, are from rougher runs with fewer k-points, on the structure relaxed from parallel spins. With the full k-points, and relaxed only where that promised a gain, the best other state lies 0.3 meV per Np lower. That is so slight that parallel spins are shown by convention. The gap depends on the order: in r²SCAN and on the same k-points, another state, with opposed spins and no net moment, has a gap that is 0.08 eV wider. The list leaves out further states, from +0.9 up."]}}